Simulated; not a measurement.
{"material": "amorphous Zr₆₁Al₃₉ oxide", "nominal_atomic_percent": {"Al": 13.9, "O": 64.35, "Zr": 21.75}, "how_its_cells_were_made": "The learned potential PET-MAD-S 1.6 cooled 6 melts of about 101 atoms (starting temperature 3600 to 4100 K) at 78 to 91 K/ps, with its pressure corrected to DFT's, to 45% of their starting temperature, and then to 300 K in a few ps. VASP, in r²SCAN+rVV10 without spin, then relaxed each glass's atoms and volume at 0 K. Springs kept the hot anions from pairing. So fast a quench leaves more disorder than a real glass has, and the composition may really crystallise or unmix.", "cell": "Number 2 of 6. One cell's values scatter about the glass's.", "atoms_in_the_cell": {"Al": 14, "O": 65, "Zr": 22}, "structure": {"method": "A learned potential's quench, last relaxed in r²SCAN+rVV10 by our DFT code.", "cubic_cell_side_angstrom": 10.682, "positions_angstrom": {"Al": [[7.55, 5.61, 4.94], [0.29, 2.56, 7.71], [0.68, 10.14, 8.16], [6.3, 10.36, 5.82], [2.4, 5.6, 1.3], [8.31, 9.99, 8.11], [4.4, 0.28, 0.28], [6.77, 0.79, 10.14], [4.29, 3.81, 7.99], [6.5, 7.6, 6.94], [2.02, 5.58, 8.91], [6.92, 7.9, 3.61], [4.39, 7.05, 9.23], [1.16, 10.06, 3.48]], "O": [[0.78, 9.01, 9.5], [6.54, 7.09, 5.26], [9.55, 2.02, 6.79], [7.66, 0.92, 0.95], [7.95, 4.29, 6.14], [4.57, 10.19, 6.19], [5.06, 10.5, 1.88], [3.43, 5.26, 4.9], [0.35, 5.93, 9.36], [2.56, 2.68, 4.28], [0.06, 10.55, 2.07], [1.35, 7.38, 5.96], [7.69, 6.09, 3.14], [8.67, 3.96, 8.73], [9.22, 6.34, 5.46], [10.61, 10.4, 4.83], [0.19, 4.23, 6.8], [5.27, 7.93, 2.69], [2.81, 2.32, 1.28], [4.89, 5.36, 8.73], [5.51, 2.89, 2.34], [6.25, 4.46, 4.28], [7.19, 9.27, 6.91], [8.49, 0.21, 3.24], [10.56, 8.02, 0.99], [6.27, 9.75, 4.15], [8.74, 3.6, 1.15], [7.63, 0.89, 8.62], [0.49, 1.06, 8.81], [3.01, 5.28, 10.41], [7.61, 8.51, 1.86], [5.33, 1.75, 10.63], [0.83, 4.8, 1.32], [3.42, 4.51, 2.28], [6.12, 4.61, 0.59], [2.7, 4.64, 7.6], [1.67, 2.13, 6.67], [1.08, 4.9, 4.02], [3.53, 8.04, 4.78], [8.69, 5.98, 10.36], [9.85, 7.46, 7.66], [3.8, 8.12, 10.68], [0.29, 2.36, 0.86], [4.21, 3.0, 6.31], [2.71, 7.16, 8.46], [4.9, 1.32, 4.31], [2.25, 7.11, 2.05], [10.52, 2.26, 3.56], [8.41, 9.1, 9.6], [2.75, 0.02, 10.46], [7.32, 1.13, 5.78], [2.16, 10.07, 7.19], [5.71, 10.03, 10.14], [3.46, 2.84, 9.37], [2.53, 9.64, 2.3], [6.04, 7.04, 10.11], [8.6, 8.47, 4.28], [4.94, 7.87, 7.67], [0.76, 3.46, 9.23], [7.41, 6.37, 7.79], [2.51, 10.63, 4.46], [0.51, 8.31, 3.71], [6.08, 3.34, 8.37], [7.92, 2.53, 3.29], [9.85, 9.92, 7.23]], "Zr": [[1.81, 1.89, 10.18], [9.37, 1.22, 4.92], [4.19, 9.59, 3.63], [10.08, 8.27, 5.7], [1.97, 4.07, 5.81], [1.96, 8.79, 0.56], [3.11, 8.35, 6.79], [3.24, 1.1, 5.88], [9.33, 1.65, 1.85], [7.62, 2.66, 7.29], [5.89, 8.44, 0.78], [7.19, 4.29, 2.33], [1.4, 3.25, 2.64], [4.5, 3.62, 4.1], [10.11, 4.4, 10.51], [9.77, 7.7, 9.8], [4.38, 3.51, 0.53], [2.04, 6.74, 4.07], [6.87, 5.2, 9.38], [9.39, 5.51, 7.28], [9.47, 8.97, 2.5], [6.49, 1.0, 2.99]]}}, "density": {"method": "The volume that VASP's r²SCAN+rVV10 gave after the learned potential's quench.", "known_error": "It was 4% from the measured density (root mean square) in 45 oxide glasses and dense films.", "g_per_cm3": 4.67}, "thermal_conductivity": {"method": "Calculated by the harmonic theory of Allen and Feldman, in r²SCAN+rVV10 without spin, by our plane-wave PAW DFT code. That relaxed the cell's atoms again at its volume, to 0.003 eV/Å, and found its force constants by perturbation theory, at 500 eV and Γ. They were interpolated to 4×4×4 wavevectors, with the long-ranged forces of the Born charges. A mode's diffusivity sums its couplings to the others by the heat flux, and we gave that sum's delta function a Gaussian's standard deviation of 1.3 meV, which is four spacings of the lower half of the modes. The modes have Bose–Einstein statistics, and the structure is frozen at every temperature. Anharmonicity, the long free paths of sound waves, any electrons' heat and a film's interfaces are left out.", "known_error": "It usually reads low, and it failed its check on films. For about 55 bulk oxide glasses at room temperature, it gave a median 0.8 of the measured value, and 0.65 to 1.1 for eight in ten. About a quarter of those were measured as diffusivities, which we multiplied by our own heat capacities. For 19 oxide and nitride films the median was 0.8 too, but that range was 0.5 to 1.6, and it predicted the changes between one laboratory's films no better than assuming none. In–Zn and In–Ga–Zn oxides read 0.45 to 0.75, and no oxide of Hf or Zr could be checked. Other temperatures are nearly unchecked, and the cold values can be much lower still, as Si₃N₄'s was at 100 K.", "at_300_k_w_per_m_k": 1.05, "along_x_y_and_z_at_300_k_w_per_m_k": [1.13, 0.979, 1.06], "by_temperature_w_per_m_k": {"100 K": 0.46, "150 K": 0.684, "200 K": 0.85, "250 K": 0.969, "300 K": 1.05, "400 K": 1.16, "500 K": 1.22, "600 K": 1.26}}, "dielectric_response": {"method": "Perturbation theory in r²SCAN+rVV10 by our DFT code, on a shifted 2×2×2 mesh, with the ions' part from the harmonic modes at Γ. One soft mode can dominate that part in a cell.", "known_error": "These weren't themselves checked against measurements. In 356 oxide cells both constants were a median 2% above those of a method in VASP, whose static constant erred by about 25% against measured oxides. That one was 1.6 to 1.8 times too high for five of nine films with much La or Zr, and only 0.4 to 0.6 of the four highest measured constants, those of Nb₂O₅, SrTa₂O₆, LaLuO₃ and a bismuth borate.", "electronic_dielectric_constant": 3.99, "static_dielectric_constant": 16.7, "mean_born_charges_e": {"Al": 3.02, "O": -2.31, "Zr": 4.9}}, "run_times": ["r²SCAN+rVV10 relaxation, perturbation theory with a field and Allen–Feldman sums in our DFT code (101 atoms): 474 s on 16 vCPUs (AMD EPYC)."]}